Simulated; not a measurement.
{"formula": "Zr5BSb3", "space_group": "P6_3/mcm", "property": "Mössbauer parameters", "of": {"nucleus": "121Sb"}, "method": {"name": "r²SCAN", "program": "dft", "known_error": "In our tests its isomer shifts missed 16 measured ones by 0.5 mm/s on average, and its quadrupole couplings missed 83 measured ones of various elements, three of them Sb's, by 10% in the median."}, "notes": ["The parameters are for atoms at rest. Velocities are for the γ ray of 37.13 keV. The coupling is eQVzz, for the ground level's tabulated quadrupole moment Q of −543 mb (Stone, IAEA, INDC(NDS)-0833, 2021).", "The isomer shift is against InSb, from the density at the nucleus by a straight line that is fitted to the measured shifts of 16 sites. In our tests that line put InSb itself at +0.47 mm/s, and not at zero. How well it ranks similar crystals hasn't been tested.", "Spin–orbit coupling is left out, which can move the gradients at and beside Sb. In our tests it moved some heavy elements' by next to nothing, and Bi's in Bi₂Se₃ by over half."], "structure": {"cell": {"a": 8.492, "c": 5.789}, "sites": [["Zr", "4d", "1/3", "2/3", 0], ["Zr", "6g", 0.2334, 0, 0.25], ["B", "2b", 0, 0, 0], ["Sb", "6g", 0.601, 0, 0.25]], "relaxed_in": "r²SCAN", "starting_structure": "a calculated one from the Open Quantum Materials Database"}, "values": {"sites": {"Sb": {"isomer_shift_mm_per_s": 1.81, "quadrupole_coupling_mm_per_s": 5.75, "Vzz_1e21_V_per_m2": -13.1, "asymmetry": 0.74, "Vzz_axis": "at right angles to c"}}}, "ground_state": {"method": "r²SCAN", "program": "dft", "energy_above_hull_meV_per_atom": 0, "magnetic_order": "none"}, "notes_on_the_results": {"notes": ["By Löwdin's projections, Sb's valence shell holds 1.48 s and 3.64 p electrons, of which the p orbital along the axis of Vzz holds 1.27 electrons, and the two across it 1.18 each on average. These counts move charge from anions to cations, so they compare only between sites with like neighbours, and to about 0.03 electron. In our tests an imbalance of under 0.2 electron followed the gradient poorly. In a few test crystals an s electron was worth about −19 mm/s of shift, and a p electron +1."]}, "run_times": {"this_property": ["r²SCAN single point with electric field gradients, 2 runs (18 atoms): 10 s (324 k-points) and 14 s (704 k-points) on 16 vCPUs (AMD EPYC).", "r²SCAN single point (18 atoms, 324 k-points): 13 s on 16 vCPUs (AMD EPYC).", "Together these used 9.9 vCPU-minutes."]}}